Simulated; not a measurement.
{"fragment": "CCHCHC", "formula": "C4H2", "covered_by": "I*, 3 in the cell, or 3.0 a nm²", "face": "Rh(111)", "about": "Part of a network of reactions for the thermal atomic layer deposition of Rh on itself. The slab was cut from the crystal at rev-vdW-DF2's lattice (a = 3.811 Å), and is 6.6 Å thick, with its lowest 50% of atoms held. In rev-vdW-DF2's tests of this slab with Cl, CO and an adatom, a finer k-mesh than the energies' moved an energy of adsorption by up to 0.01 eV (0.6%), a wider cell (where the site was the same) by 0.04 eV (2.1%), and more held layers by 0.06 eV (3.0%), where the percentages are of those energies' mean size. The clean slab has no moment in rev-vdW-DF2, but r²SCAN+rVV10 has a magnetic state that is 3 meV an atom lower, which isn't used.", "method": "Plane-wave PAW DFT in our DFT code. rev-vdW-DF2 made the structures and vibrations, from starts that learned potentials proposed, and r²SCAN+rVV10, optB88-vdW and RPBE are single points on those structures. optB88-vdW is close kin to rev-vdW-DF2, so their agreement shows little. RPBE has no dispersion, so it binds large fragments too weakly, to the slab and to each other. A star marks what is adsorbed. Energies are electronic, with no zero-point energy unless they say so. PET-MAD ran with D3 dispersion. The slab is Rh64, with its lowest 32 atoms held, in a cell of 1.01 nm² by 22.5 Å, with a dipole correction. Its k-mesh is 2×2 shifted for structures and 3×3 shifted for energies, which are extrapolated from a Gaussian smearing of 0.2 eV. Each energy had a search for lower electronic states. rev-vdW-DF2's also tested for a magnet, and the other methods have spin only where it found one. In a bond or a structure the slab's atoms are marked (s) and the layer's (l), and z is from the slab's highest atom under the layer alone. Atoms count as bonded within 1.22 times the sum of their covalent radii plus 0.1 Å, and hollows of different stacking aren't told apart. Wavenumbers are with the slab held still, so by the reduced mass the stretch of a bond to one of its atoms is too low, by up to about half where that atom is much the lighter. The layer is held still too, so the stretch of a heavy atom's bond to one of its light atoms can be several times too low. The layer's copies are spectators, and whatever the equation names is added to them. Every structure has that same count, which stay whole on the slab but are arranged anew, and its energy is taken against the layer alone, as its own search arranged it, which needn't be the lowest way. What is added can squeeze the spectators into the rest of a small cell, which can cost more than on a wide face at this coverage. Only a metal atom that is added, bare or in a complex, may bond to spectators, and not if one of its ligands is their like. Any other bond to one counts as another species, and so as another step. Whether such a layer would form, or last at a process's temperature, isn't tested here.", "the_layer_alone_in_rev-vdW-DF2": {"copies_by_their_bonds": {"I to 3 Rh": 3}}, "known_errors": ["Against 9 binding energies of H, O and small molecules on Ru, Rh and Ir, derived from measurements, the mean absolute error was 0.33 eV (29% of the mean size) in rev-vdW-DF2, 0.49 (43%) in r²SCAN+rVV10, 0.33 (29%) in optB88-vdW and 0.29 (25%) in RPBE. In rev-vdW-DF2, all of them were too strong. RPBE's error is mostly that of NH₃ and two alkanes, which it binds too weakly or not at all. In rev-vdW-DF2, 7 differences between them of over 0.2 eV (0.61 on average) were 25% off, and 100% had the right sign. So rev-vdW-DF2 missed our pass mark (0.2 eV and 25%, with differences under 50% off and 85% right in sign). Trends between faces are barely tested. No measured case had a halogen, a precursor or a large ligand, or was on Mo or a compound.", "That check is of clean faces. Among spectators only two values were checked, water's binding among O on Ru and CO's barrier to burning among O on Rh (with 0.44 of a layer, against the measured 0.5), and the mean absolute error was 0.18 eV (20% of the mean size) in rev-vdW-DF2, 0.33 (37%) in r²SCAN+rVV10, 0.18 (21%) in optB88-vdW and 0.27 (30%) in RPBE. These are too few for a pass.", "A lower arrangement may exist. A fragment that is no step's reactant has seldom had such a start.", "Of 161 random states and tops on covered faces, a search twice as long from another seed found one lower by over 0.1 eV for 29 (18%), by 1.12 eV at most, and only a higher one for 25. It found one for 1 of the 2 that had none.", "In 14 random cases with no spin in the narrower cells, VASP's r²SCAN+rVV10 gave the saddles' heights over their two ends within 0.008 eV of this program's on average (1.0% of their mean size), and 0.04 eV at worst."], "search": "The learned potential PET-MAD relaxed 72 starts, and then 32 changes to the lowest. Some were set aside, as it broke up (6 starts). Another learned potential relaxed the lowest again. DFT relaxed 5 of the proposed structures.", "reaction": "4 CH4(g) → CCHCHC* + 7 H2(g)", "its_energy_eV": {"covered": {"rev-vdW-DF2": 4.16, "r²SCAN+rVV10": 4.54, "optB88-vdW": 4.3, "RPBE": 5.67, "range": "1.51 eV, 32% of their mean size (0.38 eV without RPBE)", "signs": "agree"}, "clean": {"rev-vdW-DF2": 3.97, "r²SCAN+rVV10": 4.33, "optB88-vdW": 4.14, "RPBE": 5.41}}, "rise_from_the_clean_face_eV": {"rev-vdW-DF2": 0.19, "r²SCAN+rVV10": 0.2, "optB88-vdW": 0.17, "RPBE": 0.26, "range": "0.09 eV, 44% of their mean size (0.03 eV without RPBE)", "signs": "agree"}, "in_rev-vdW-DF2": {"bonded": "C to 3 Rh (×2); C to 1 Rh (×2)", "bonded_on_the_clean_face": "C to 3 Rh (×2); C to 1 Rh (×2)", "bonds_to_the_slab_Å": {"C1–Rh(s)": [1.96, 1.99, 2.02], "C2–Rh(s)": [2.31], "C4–Rh(s)": [2.31], "C6–Rh(s)": [1.96, 1.99, 2.02]}, "own_bonds_Å": {"C1–C2": 1.43, "C2–H3": 1.09, "C2–C4": 1.46, "C4–H5": 1.09, "C4–C6": 1.43}, "bader_charge_e": -0.64, "bader_charges_e": {"C1": -0.33, "C2": -0.05, "H3": 0.06, "C4": -0.05, "H5": 0.06, "C6": -0.33}, "work_function_eV": {"the_layer_alone": 4.59, "with_it": 4.35}, "wavenumbers_cm-1": "189 249 356 376 442 509 515 553 730 741 811 972 1102 1148 1244 1331 3051 3064", "to_the_nearest_spectators_Å": ["C6–I(l) 4.26", "C6–I(l) 4.27", "C1–I(l) 4.27"], "structure_Å": "C1 0.00 0.00 1.25; C2 -0.53 -0.97 2.16; H3 -1.27 -0.74 2.93; C4 0.20 -2.23 2.16; H5 0.02 -3.00 2.92; C6 1.30 -2.26 1.25; Rh(s) -1.41 -0.78 0.04; Rh(s) 1.39 -0.71 0.01; Rh(s) -0.03 1.58 0.09; Rh(s) -0.08 -3.09 0.04; Rh(s) 2.66 -3.07 0.09; I(l) 2.65 -6.20 2.17; I(l) 5.40 -1.51 2.17; I(l) 2.70 3.18 2.16"}, "run_times": ["a search for a fragment's layers with the learned potential PET-MAD (74 atoms): 710 s on 16 vCPUs (AMD EPYC).", "anneals by molecular dynamics, and relaxations with a learned potential, and not DFT (67 atoms): 91 s on one shared H100.", "relaxations with a learned potential, and not DFT, 2 runs (67 to 73 atoms): 1 s each on one shared H100.", "rev-vdW-DF2 relaxation of a slab in our DFT code, 9 runs (67 to 73 atoms): 32 to 319 s each on 16 vCPUs (AMD EPYC, Intel Xeon).", "rev-vdW-DF2 single point on a slab in our DFT code, with a search for lower electronic states, 3 runs (67 to 73 atoms): 73 to 277 s each on 16 vCPUs (AMD EPYC, Intel Xeon).", "a search for a fragment's poses with the learned potential PET-MAD (70 atoms): 242 s on 16 vCPUs (AMD EPYC).", "a search for a fragment's poses among spectators with the learned potential PET-MAD (73 atoms): 267 s on 16 vCPUs (AMD EPYC).", "r²SCAN+rVV10 single point on a slab in our DFT code, with a search for lower electronic states, 2 runs (67 to 73 atoms): 119 to 353 s each on 16 vCPUs (AMD EPYC, Intel Xeon).", "optB88-vdW single point on a slab in our DFT code, with a search for lower electronic states, 2 runs (67 to 73 atoms): 34 to 58 s each on 16 vCPUs (AMD EPYC).", "RPBE single point on a slab in our DFT code, with a search for lower electronic states, 2 runs (67 to 73 atoms): 30 to 64 s each on 16 vCPUs (AMD EPYC, Intel Xeon).", "rev-vdW-DF2 force constants of an adsorbate by finite differences in our DFT code (73 atoms): 476 s on 16 vCPUs (AMD EPYC)."]}